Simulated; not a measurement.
{"formula": "HgCdTe2", "space_group": "Cm", "property": "refractive index and optical absorption", "method": {"name": "r²SCAN with spin–orbit coupling, by independent particles, with the shift that would give HSE06's gap without the coupling, and without excitons, local fields or phonons", "program": "dft"}, "notes": ["Optical spectrum by independent particles, in the DFT code with r²SCAN and spin–orbit coupling, on the structure that r²SCAN+rVV10 relaxed, without excitons, local fields or phonons. Each transition is smeared by 0.1 eV, which limits how well an onset is placed.", "The remaining notes are on the crystal's structure and ground state.", "The ground state's two gaps alone don't show whether spin–orbit coupling has inverted the bands.", "With spin–orbit coupling a gap in r²SCAN+rVV10 is usually too narrow, unless the bands are inverted, so it needn't be nearer the real one than the gap without."], "caution": "Some of these results are doubtful; see the notes after them.", "structure": {"cell": {"a": 15.299, "b": 4.614, "c": 7.979, "beta": 100.05}, "sites": [["Hg", "2a", 0, 0, 0], ["Hg", "2a", 0.25, 0, 0.7497], ["Cd", "2a", 0.5001, 0, 0.4996], ["Cd", "2a", 0.7501, 0, 0.2491], ["Te", "2a", 0.1878, 0, 0.0629], ["Te", "2a", 0.4376, 0, 0.812], ["Te", "2a", 0.6872, 0, 0.5613], ["Te", "2a", 0.9374, 0, 0.3134]], "relaxed_in": "r²SCAN+rVV10", "starting_structure": "a calculated one from the Alexandria database"}, "values": {"refractive_index_at_589_nm": null, "onset_of_direct_absorption_at_1_per_μm_eV": null}, "ground_state": {"method": "r²SCAN+rVV10", "program": "dft", "energy_above_hull_meV_per_atom": 5, "magnetic_order": "none"}, "notes_on_the_results": {"notes": ["Since the unshifted direct gap with the coupling is so narrow, none of the figures in these notes is given as a value.", "Every transition is moved up by 0.38 eV, which without the coupling would make the least direct gap 0.73 eV, as in HSE06. The coupling narrows r²SCAN's least direct gap by 0.25 eV, to 0.10 eV, which the shift makes 0.48 eV. It narrows r²SCAN's band gap by 0.25 eV, and the same change turns the 0.73 eV in HSE06 into 0.48 eV.", "Averaged over polarisations, absorption reaches 1 per μm (10⁴ cm⁻¹) at 0.48 eV, which is at the band gap of 0.48 eV, and 10 per μm at 0.48 eV. At 589 nm (2.10 eV) it is 12 per μm. The value at 589 nm is rough: near that height above the edge, a sum on this k-mesh without the coupling is up to 40% off the converged absorption. The absorption that is given below without the coupling is the converged one.", "Up to 7 eV, the mean ε₂ has peaks of 2.5 at 1.1 eV, 8.9 at 2.7 eV and 11 at 5.2 eV.", "With the ions held, the mean permittivity is 25.07 in the static limit, for a long-wave index of 5.01 and a birefringence of 0.253. At 589 nm the mean refractive index is 3.32 (3.26 at 21° from c, 3.36 along b and 3.34 at 31° from a), with a birefringence of 0.100. That photon's energy lies above the direct gap, so the index there is the real part of a complex one, and can change fast with the wavelength. The mean index rises by 0.0776 from 656 to 486 nm, for an Abbe number of 30.1, which doesn't count, since the crystal absorbs at or near those wavelengths.", "Sunlight (AM1.5G) offers 66.8 mA/cm² above the band gap of 0.48 eV, of which a film 500 nm thick on a mirror, with no reflection at its front, absorbs 62.2. With only the radiative loss of a perfect absorber with that gap, the film's efficiency would be 12.6%.", "Without the coupling, by the same functional and shift, absorption would reach 1 per μm at 0.73 eV, which is at its band gap of 0.73 eV; at 589 nm the absorption would be 12 per μm and the index 3.13; the film's efficiency would be 21.0%.", "The shift exceeds the unshifted direct gap with the coupling, so the strength of the absorption near the edge is uncertain. The coupling could be strong enough here to have inverted the bands, which this crystal's symmetry wouldn't show. If it has, this isn't an ordinary insulator's spectrum. With the coupling the unshifted direct gap is under 0.15 eV. In this sum one k-point at so narrow a gap stands for its whole cell of the mesh, or is missed, so the absorption near the edge and the permittivity can be out several times over.", "The remaining notes are on the crystal's structure and ground state.", "In r²SCAN+rVV10, a gap as narrow as this crystal's is often half the real one, or less."], "on_the_method": {"known_error": "Our tests don't cover a spectrum that fails its checks."}}, "run_times": {"this_property": ["r²SCAN single point, 2 runs (8 atoms): 9 s (36 k-points) and 19 s (128 k-points) on 4 vCPUs (AMD EPYC).", "r²SCAN single point with band energies (8 atoms, 80 k-points, bands at 141 k-points): 17 s on 16 vCPUs (AMD EPYC).", "r²SCAN single point with band energies, 2 runs (8 atoms, 80 k-points, bands at 5 k-points): 10 s each on 4 vCPUs (AMD EPYC).", "HSE06 single point (8 atoms, 64 k-points): 17 s on 16 vCPUs (AMD EPYC).", "r²SCAN+SOC single point with band energies (8 atoms, 60 k-points, with a search for the band edges over many further k-points): 22 s on 16 vCPUs (AMD EPYC).", "r²SCAN+SOC ground state and band symmetries (8 atoms, 144 k-points): 90 s on 16 vCPUs (AMD EPYC).", "r²SCAN+SOC single point with independent-particle optics (8 atoms, 128 k-points, 1,024-point k-mesh for the optics, 96 empty bands): 33 min on 16 vCPUs (AMD EPYC).", "r²SCAN single point with independent-particle optics (8 atoms, 128 k-points, 1,024-point k-mesh for the optics, 48 empty bands): 2.0 min on 16 vCPUs (AMD EPYC).", "r²SCAN single point with independent-particle optics (8 atoms, 128 k-points, 48 empty bands): 17 min on 4 vCPUs (AMD EPYC).", "Together these used 11 vCPU-hours."]}}